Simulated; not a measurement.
{"formula": "Be2SnSiAs4", "space_group": "I-4", "property": "point defect", "of": {"defect": "As vacancy"}, "method": {"name": "HSE06 supercell at one k-point, with the atoms held where r²SCAN left them after a search in PBEsol, and corrected for its size", "program": "VASP 6.6.1, with our DFT code for the band gap and the permittivities, our DFT code for the step to the valence-band top, and pydefect 0.10.1 for the correction", "known_error": "Seven anion vacancies' levels were 0.5 eV from measured ones on average. Any check of this hybrid's levels against measurement, here or in the notes, used r²SCAN's step from the supercell's highest filled level to the valence-band top. None was repeated with the hybrid's own step, which is used here. That step is calculated in our DFT code, and is taken to be the same in VASP."}, "notes": ["Charges from +3 to −1 were calculated, in a supercell of 48 atoms whose images lie 10.2 Å apart. There, at one mean-value k-point, away from Γ, VASP relaxed twelve defect structures with PBEsol, and then, with r²SCAN, the best at each charge that the defect held. A relaxation stops, often at its first step in the second functional, once it is predicted to gain under 4 meV more in the first or 8 meV in the second, and that gain is counted. One that runs out of steps may have up to 50 meV left. The size correction (after Kumagai and Oba) uses a static permittivity of 12.0 to 12.1 by axis.", "The remaining notes are on the crystal's structure and ground state.", "With spin–orbit coupling a gap in r²SCAN is usually too narrow, so it needn't be nearer the real one than the gap without."], "values": {"host_band_gap_eV": 1.31, "stable_charges": [1, 0, -1], "transition_levels": [{"charges": "+1/0", "above_valence_band_eV": 0.41, "below_conduction_band_eV": 0.91}, {"charges": "0/-1", "above_valence_band_eV": 0.96, "below_conduction_band_eV": 0.35}]}, "structure": {"cell": {"a": 5.475, "c": 10.974}, "sites": [["Be", "2a", 0, 0, 0], ["Be", "2c", 0, 0.5, 0.25], ["Sn", "2b", 0, 0, 0.5], ["Si", "2d", 0, 0.5, 0.75], ["As", "8g", 0.2164, 0.23, 0.1322]], "relaxed_in": "r²SCAN", "starting_structure": "a calculated one from the Open Quantum Materials Database"}, "ground_state": {"method": "r²SCAN", "program": "our DFT code", "energy_above_hull_meV_per_atom": 14, "magnetic_order": "none"}, "notes_on_the_results": {"notes": ["VASP then ran HSE06 on three of the defect's structures and on the perfect cell, with the atoms held. Those are the states that were stable in r²SCAN or might become so, and the hybrid hasn't tested any other charge. The valence-band top is the perfect cell's highest level, moved by HSE06's own step from its k-point to the true top, and the gap of 1.3 eV is HSE06's by our DFT code. These values leave out spin–orbit coupling, which narrows the ground state's gap by 0.10 eV. The step from the perfect cell's highest filled level to the valence-band top is 0.60 eV, by two HSE06 runs in our DFT code on r²SCAN's structures: the perfect supercell at its one k-point, and the crystal's own cell on a k-mesh. Having only one k-point shifts that level, usually downwards through the exact exchange, and counting the step from it cancels that error.", "As the Fermi level rises through the gap, the defect's charge goes from +1 to 0, then −1. (+1/0) lies 0.41 eV above the valence-band top and 0.91 eV below the conduction-band bottom. (0/−1) lies 0.96 eV above the valence-band top and 0.35 eV below the conduction-band bottom.", "Counting from the valence-band top, the study from r²SCAN's energies, in the same gap, has (+1/0) at 0.38 eV; (0/−1) at 0.98 eV.", "At a charge of +1, its 2 nearest Be (at first 2.26 to 2.29 Å away) move about 0.45 Å outwards, its nearest Si (at first 2.38 Å away) moves about 0.05 Å inwards, and its nearest Sn (at first 2.59 Å away) moves about 0.45 Å inwards. At a charge of 0, with one unpaired electron and 51% of the atoms' spin on one Si and one Sn, its 2 nearest Be (at first 2.26 to 2.29 Å away) move about 0.4 Å outwards, its nearest Si (at first 2.38 Å away) moves about 0.05 Å inwards, and its nearest Sn (at first 2.59 Å away) moves about 0.55 Å inwards. At a charge of −1, its 2 nearest Be (at first 2.26 to 2.29 Å away) move by up to 0.4 Å outwards, its nearest Si (at first 2.38 Å away) moves about 0.15 Å inwards, and its nearest Sn (at first 2.59 Å away) moves about 0.6 Å inwards.", "The remaining notes are on the crystal's structure and ground state.", "At its size, the gap in r²SCAN is typically 20 to 40% too narrow, by our tests, and can be under half the real one."]}, "run_times": {"this_property": ["Our DFT code, r²SCAN single point (8 atoms, 75 k-points): 7 s on 4 vCPUs (AMD EPYC).", "Our DFT code, HSE06 single point with band energies (8 atoms, 5×5×5 k-mesh, bands at 4 k-points): 92 s on 16 vCPUs (AMD EPYC).", "Our DFT code, r²SCAN single point with band energies (8 atoms, 128 k-points, bands at 4 k-points): 9 s on 4 vCPUs (AMD EPYC).", "Our DFT code, r²SCAN DFPT Γ-point phonons, permittivity and Born charges with their ground state (8 atoms, 128 k-points, 432-point k-mesh for the density and further k-points of its own for the field's response): 82 s on 16 vCPUs (AMD EPYC).", "pydefect, finite-size charge corrections, 13 runs: 2 to 3 s each on 4 vCPUs (AMD EPYC), summing to 30 s.", "Our DFT code, HSE06 single point of the perfect supercell for the step to the valence-band top (48 atoms, 1 k-point): 8 s on 16 vCPUs (Intel Xeon).", "Our DFT code, HSE06 single point with band edges for the step to the valence-band top (8 atoms, 125 k-points): 8 s on 16 vCPUs (Intel Xeon).", "Its runs, timed or not, include those on the perfect crystal, and the semilocal search for the defect's structures."]}}